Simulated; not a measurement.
{"formula": "KYMgSe3", "space_group": "Cmcm", "property": "spin–orbit splittings at the band edges", "method": {"name": "r²SCAN with spin–orbit coupling", "program": "dft", "known_error": "In our tests on 11 semiconductors with no atom heavier than tellurium, r²SCAN's split-off energies were typically 5% under the measured ones (in Carrier and Wei, arXiv:cond-mat/0403409), while its gaps are usually too narrow, and its spin splittings have had only one test against measurement (Sakano et al., arXiv:1205.3005)."}, "notes": ["The bands, and so the gap, were made self-consistent with spin–orbit coupling, with no atom moved.", "The crystal has an inversion, which with time reversal keeps every level twofold, so no band's spins are split.", "Coordinates of k are in the reciprocal axes of the conventional cell.", "The remaining notes are on the crystal's structure and ground state.", "The gap in r²SCAN+rVV10 is typically 20 to 30% too narrow, by our tests."], "caution": "Some of these results are doubtful; see the notes after them.", "structure": {"cell": {"a": 4.199, "b": 14.478, "c": 11.082}, "sites": [["K", "4c", 0, 0.2558, 0.25], ["Y", "4a", 0, 0, 0], ["Mg", "4c", 0, 0.537, 0.25], ["Se", "4c", 0, 0.9338, 0.25], ["Se", "8f", 0, 0.3714, 0.5576]], "relaxed_in": "r²SCAN+rVV10", "starting_structure": "a calculated one from the Alexandria database"}, "values": {"r²SCAN_gap_without_the_coupling_eV": 2.81, "r²SCAN_gap_with_the_coupling_eV": 2.7, "valence_top_at": "Γ", "conduction_bottom_at": "zone-boundary point k = (0, 1, 0)", "valence_spin_splitting_meV": 0, "valence_spin_splitting_coefficient_α_eV_Å": 0, "conduction_spin_splitting_meV": 0, "conduction_spin_splitting_coefficient_α_eV_Å": 0}, "ground_state": {"method": "r²SCAN+rVV10", "program": "dft", "energy_above_hull_meV_per_atom": 67, "magnetic_order": "none"}, "notes_on_the_results": {"notes": ["Without the coupling, the valence edge at Γ has three levels within 59 meV. With it, the second pair of levels there lies 48 meV lower than the first, and the third 126 meV lower. The closest fit to one threefold level has a split-off energy of 92 meV. That doesn't count as a value, since without the coupling another level lies only 36 meV beyond them, and may be among those pairs.", "Without the coupling, the conduction edge isn't a threefold level that lies clear of the other bands, so it gets no split-off energy."]}, "run_times": {"this_property": ["r²SCAN single point, 2 runs (12 atoms): 18 s (24 k-points) and 34 s (108 k-points) on 4 vCPUs (Intel Xeon).", "r²SCAN single point with band energies, 2 runs (12 atoms, 24 k-points): 15 s (bands at 12 k-points) and 35 s (bands at 53 k-points) on 4 vCPUs (Intel Xeon).", "r²SCAN+SOC single point with band energies (12 atoms, 24 k-points, with a search for the band edges over many further k-points): 22 s on 16 vCPUs (Intel Xeon).", "Together these used 13 vCPU-minutes."]}}